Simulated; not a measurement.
{"formula": "Zr", "space_group": "P6/mmm", "property": "dilute substitutional solute", "of": {"solute": "Co"}, "method": {"name": "r²SCAN supercell, relaxed in a fixed cell and corrected for its strain", "program": "dft", "known_error": "In pure non-magnetic metals, plain r²SCAN missed 22 measured heats of solution by 0.13 eV on average and up to 0.5, 32 changes of volume by 0.6 Å³ and up to 3.8, with transition metals' the worst, and 18 bindings with a vacancy by 0.07 eV and up to 0.2, and all three heats at saturation were 0.3 to 0.7 eV too high."}, "notes": ["Those differ slightly, which adds to the error of any difference between the runs, and can by itself fail a check.", "One atom of Co took the place of one of Zr in a supercell of 48 atoms that repeats every 10.1 Å, and the atoms were relaxed in the fixed cell. Each of two unlike sites was calculated.", "An element's sites are numbered in the order in which the structure lists them."], "structure": {"cell": {"a": 5.039, "c": 3.157}, "sites": [["Zr", "1a", 0, 0, 0], ["Zr", "2d", "1/3", "2/3", 0.5]], "relaxed_in": "r²SCAN", "starting_structure": "a calculated one from the Materials Cloud three-dimensional crystals database, as copied in the data set Massive Atomic Diversity"}, "values": {"replaces": "Zr", "site": ["Zr", "2d", "1/3", "2/3", 0.5], "heat_of_solution_from_its_element_eV": 0.7, "heat_of_solution_at_saturation_eV": 1.34, "change_of_volume_Å3_per_solute_atom": -9.7, "solute_moment_μB": 1.7}, "ground_state": {"method": "r²SCAN", "program": "dft", "energy_above_hull_meV_per_atom": 0, "magnetic_order": "none"}, "notes_on_the_results": {"notes": ["Its heat of solution on Zr2 is 0.70 eV, counted from ferromagnetic fcc Co (space group Fm-3m, lower in r²SCAN than its usual form). The heat would be 1.52 eV on Zr1. At saturation the heat on Zr2 is 1.34 eV, with a chemical potential, counted from the element at 0 K, of −0.64 eV for Co, in equilibrium with elemental Zr and solid ZrCo from the Materials Project. The higher the heat at saturation, the less dissolves. r²SCAN puts the magnetic metal Co too low in energy beside many of its compounds, so a heat that is counted from it may be some tenths of an eV too high, above all where the solute loses its moment.", "With the Co on Zr2, relaxing moves the nearest atoms: 11 Zr by between 0.27 Å inwards and 0.01 Å outwards. The Co ends 0.49 Å off the site, and as nearest neighbours has 11 Zr at 2.67 to 3.58 Å. By the cell's stress and the host's bulk modulus, each atom of Co would shrink the crystal by 9.7 Å³, or 42% of a mean atom's volume. For the fixed cell's strain, 0.02 eV has been taken off its energy there. The Co has a moment of 1.68 μB. A real solute's may fluctuate or be screened, which this calculation can't show, and its size and heat depend on it. The cell has a net moment of 1.41 μB, along the solute's.", "On Zr1 the Co would change the volume by −13.6 Å³, has a moment of 2.22 μB, and has 14 Zr at 3.08 to 3.31 Å.", "No site between the atoms was calculated. Each cell was relaxed again after the Co had been pushed 0.3 Å off its place, so that no symmetry could hold it. That lowered the cell's energy by 0.17 eV for the lone Co on Zr2 and 0.08 eV for the lone Co on Zr1, and the results above are for those forms. A lower form may still have been missed. Zero-point motion and the entropy of vibrations are left out."]}, "run_times": {"this_property": ["Choice of a supercell: 3 s on 16 vCPUs (AMD EPYC).", "r²SCAN single point (3 atoms, 2,880 k-points): 9 s on 4 vCPUs (AMD EPYC).", "r²SCAN single point, 2 runs (3 atoms, 2,880 k-points): 8 to 9 s each on 4 vCPUs (AMD EPYC).", "r²SCAN single point, 5 runs (48 atoms, spin-polarised): from 85 s (3×3×3 k-mesh) to 12 min (180 k-points) on 16 vCPUs (AMD EPYC), summing to 24 min.", "r²SCAN single point (48 atoms, 180 k-points, spin-polarised): 11 min on 32 vCPUs (AMD EPYC).", "r²SCAN relaxation in a fixed cell, 9 runs (48 atoms, 3×3×3 k-mesh): from 21 s (4 steps) to 9.2 min (spin-polarised, 8 steps) on 16 vCPUs (AMD EPYC), summing to 23 min.", "r²SCAN single point, 2 runs (48 atoms, spin-polarised): 1.8 min (3×3×3 k-mesh) and 9.8 min (180 k-points) on 16 vCPUs (AMD EPYC).", "r²SCAN relaxation in a fixed cell (48 atoms, 3×3×3 k-mesh, spin-polarised, 3 steps): 5.1 min on 16 vCPUs (AMD EPYC).", "Together these used 23 vCPU-hours.", "Its runs, timed or not, include those on the perfect crystal, but not any shared ones behind its elements' energies and its competing phases."]}}